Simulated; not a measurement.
{"formula": "MgTi2O5", "space_group": "Cmcm", "property": "the band gap in LAK, TASK, mTASK or HLE17, semilocal stand-ins for a hybrid", "method": {"name": "a meta-GGA made for gaps, starting from the crystal as relaxed in r²SCAN", "program": "VASP 6.6.1", "settings": {"functional": "mTASK"}, "run_in": "mTASK", "in_general": "Each meta-GGA is self-consistent on the ground state's structure and magnetic order, without spin–orbit coupling. In our tests against measured gaps, mean errors for s–p semiconductors and wide-gap insulators were: TASK +0.1 and −0.5 eV, mTASK +0.4 and +0.5, LAK −0.2 and −2.4, HLE17 −0.3 and −1.7, and r²SCAN −0.6 and −2.5. All were low for oxides with empty d shells, and TASK averaged −0.7 in oxides and fluorides. VASP gives the levels, and our own scripts find the band edges. Any check in GPAW calls Libxc through a wrapper of our own for LAK and HLE17, and makes some of its PAW files afresh.", "caveats": ["Real samples have Mg and Ti partly exchanged. This is the fully ordered structure."]}, "structure": {"cell": {"a": 3.728, "b": 9.724, "c": 10.015}, "sites": [["Mg", "4c", 0, 0.196, 0.25], ["Ti", "8f", 0, 0.1328, 0.5672], ["O", "4c", 0, 0.7833, 0.25], ["O", "8f", 0, 0.0465, 0.113], ["O", "8f", 0, 0.3137, 0.0623]], "relaxed_in": "r²SCAN", "starting_structure": "a calculated one from the Materials Project"}, "values": {"band_gap_in_mTASK_in_eV": 3.92, "excess_of_the_least_direct_gap_over_the_band_gap_in_mTASK_in_eV": 0.05}, "notes_on_the_results": {"notes": ["Band gap in mTASK, by VASP, on the structure that r²SCAN gave: 3.92 eV, indirect, from Γ to the zone-boundary point k = (0, 1, 0). The least direct gap is 3.97 eV, at Γ. Here k is in the reciprocal axes of the conventional cell.", "Band gap in r²SCAN itself, by our DFT code in the ground state: 3.26 eV, indirect, from Γ to the zone-boundary point k = (0, 1, 0)."]}, "run_times": {"this_calculation": ["VASP, mTASK ground state and band-edge search (16 atoms, 48 k-points): 9.1 min on 16 vCPUs (AMD EPYC)."]}}